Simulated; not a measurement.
{"formula": "La3Cu4Au2", "space_group": "C2/m", "property": "plasma frequency and Fermi velocity", "method": {"name": "r²SCAN", "program": "The DFT code and BoltzTraP2 26.3.1", "known_error": "In our tests on 28 metals, its plasma frequencies missed the measured ones by 13% in the median and were mostly too high, most of all in the magnets Fe and FeSn, at 1.7 and 2.6 times the measured."}, "notes": ["BoltzTraP2 interpolated the bands from 2023 irreducible k-points. The sums over the Fermi surface are at 300 K, without spin–orbit coupling. The plasma frequency is Drude's, unscreened. All electrons are taken to have one mean free path λ, which isn't calculated. Correlations that make electrons heavier are left out."], "structure": {"cell": {"a": 10.956, "b": 4.413, "c": 8.617, "beta": 108.48}, "sites": [["La", "2a", 0, 0, 0], ["La", "4i", 0.3356, 0, 0.3303], ["Cu", "4i", 0.0532, 0, 0.3965], ["Cu", "4i", 0.2723, 0, 0.9509], ["Au", "4i", 0.3853, 0, 0.7228]], "relaxed_in": "r²SCAN", "starting_structure": "a calculated one from the Alexandria database"}, "values": {"plasma_frequency_eV": 4.68, "rms_fermi_velocity_1e5_m_per_s": 5.57, "resistivity_times_mean_free_path_1e-16_ohm_m2": 13.1, "lowest_plasma_frequency_eV": 3.83, "highest_plasma_frequency_eV": 5.11, "resistivity_times_mean_free_path_along_best_axis_1e-16_ohm_m2": 11.1, "resistivity_times_mean_free_path_along_worst_axis_1e-16_ohm_m2": 18.9}, "ground_state": {"method": "r²SCAN", "program": "dft", "energy_above_hull_meV_per_atom": 17, "magnetic_order": "none"}, "notes_on_the_results": {"notes": ["The plasma frequency is 5.11 eV along b, 5.00 at 15° from [10−1] and 3.83 along [101], with a root mean square of 4.68. On their own k-mesh, these sums have 0.59 states per eV and atom at the Fermi level.", "The resistivity times λ is 11.1 × 10⁻¹⁶ Ω m² along b, 11.6 at 15° from [10−1] and 18.9 along [101], with a harmonic mean of 13.1."]}, "run_times": {"this_property": ["r²SCAN single point with band energies, 8 runs (9 atoms, 240 k-points): from 14 s (bands at 128 k-points) to 34 s (bands at 1,012 k-points) on 16 vCPUs (AMD EPYC), summing to 3.4 min.", "BoltzTraP2, band interpolation and Boltzmann transport, 4 runs (9 atoms): from 4 s (7 bands, 128 irreducible k-points) to 20 s (7 bands, 2,023 irreducible k-points) on 4 vCPUs (AMD EPYC), summing to 35 s.", "Together these used 56 vCPU-minutes."]}}